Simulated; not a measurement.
{"formula": "Rb2AgAuBr6", "space_group": "I4/mmm", "property": "electric field gradients and quadrupole couplings", "method": {"name": "r²SCAN+rVV10", "program": "dft", "known_error": "These runs use's own PAW data, which differ from the ground state's."}, "notes": ["The gradients are for atoms at rest. Vzz is the tensor's principal value of largest size. A coupling is the size of eQVzz/h, for the isotope's tabulated quadrupole moment Q (Stone, IAEA, INDC(NDS)-0833, 2021). A site's number counts its element's sites in the structure's order.", "Spin–orbit coupling is left out, which can move the gradients at and beside Au. In our tests it moved some heavy elements' by next to nothing, and Bi's in Bi₂Se₃ by over half.", "The remaining notes are on the crystal's structure and ground state.", "r²SCAN+rVV10 puts Cu's and Ag's filled d levels too high, so such a compound's gap is typically 1 to 2 eV too narrow, and can close."], "values": {"sites": {"Rb": {"Vzz_1e21_V_per_m2": 0.73, "asymmetry": 0.0, "isotope": "87Rb", "quadrupole_coupling_size_MHz": 2.35, "highest_NQR_line_MHz": 1.17}, "Ag": {"Vzz_1e21_V_per_m2": -11.6, "asymmetry": 0.0}, "Au": {"Vzz_1e21_V_per_m2": -2.8, "asymmetry": 0.0, "Vzz_axis": "along c", "isotope": "197Au", "quadrupole_coupling_size_MHz": 37.0, "highest_NQR_line_MHz": 18.5}, "Br1": {"Vzz_1e21_V_per_m2": 28.2, "asymmetry": 0.0, "isotope": "79Br", "quadrupole_coupling_size_MHz": 211, "highest_NQR_line_MHz": 105}, "Br2": {"Vzz_1e21_V_per_m2": 55.1, "asymmetry": 0.04, "isotope": "79Br", "quadrupole_coupling_size_MHz": 411, "highest_NQR_line_MHz": 206}}}, "structure": {"cell": {"a": 7.508, "c": 11.313}, "sites": [["Rb", "4d", 0, 0.5, 0.25], ["Ag", "2a", 0, 0, 0], ["Au", "2b", 0, 0, 0.5], ["Br", "4e", 0, 0, 0.2236], ["Br", "8h", 0.2657, 0.2657, 0]], "relaxed_in": "r²SCAN+rVV10", "starting_structure": "a calculated one from the Alexandria database"}, "ground_state": {"method": "r²SCAN+rVV10", "program": "dft", "energy_above_hull_meV_per_atom": 0, "magnetic_order": "none"}, "notes_on_the_results": {"notes": ["By Löwdin's projections in the DFT code, Au's d orbitals hold 9.44 electrons, and dxy + dx²−y² − (dxz + dyz)/2 − dz² is −0.42, with z along the axis of Vzz. These counts move charge from anions to cations, so they compare only between sites with like neighbours, and to about 0.03 electron. A positive imbalance makes Vzz more positive, but uneven p orbitals, which aren't counted, often outweigh it.", "The gradient at Au is less sure than the known error says. Those of linear gold(I) were 11 to 38% too small, and those of square-planar gold(III) up to 1.9 mm/s off, most of all where the measured one is near zero."]}, "run_times": {"this_property": ["r²SCAN+rVV10 single point with electric field gradients (10 atoms, 5×5×5 k-mesh): 30 s on 4 vCPUs (Intel Xeon).", "r²SCAN+rVV10 single point (10 atoms, 5×5×5 k-mesh): 19 s on 4 vCPUs (Intel Xeon).", "Together these used 3.3 vCPU-minutes."]}}